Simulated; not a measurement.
{"formula": "Co2Rh3Pt2", "space_group": "Cmmm", "property": "altermagnetism and spin splitting", "method": {"name": "r²SCAN", "program": "dft", "known_error": "Its classing of a given order agreed with a second analysis for all 137 antiferromagnets in our tests, so it is as sure as the calculated order and structure."}, "notes": ["These values belong to the calculated collinear order, which may well not be the real one, and another order would have others.", "The values leave out spin–orbit coupling.", "The remaining notes are on the crystal's structure and ground state.", "r²SCAN puts the magnetic metals Cr, Fe and Co too low in energy beside many of their compounds, so one that has been made can seem unstable, most of all where that element is among its competing phases.", "r²SCAN can give a metal moments that are too large, or that the real one lacks, and can choose the wrong order."], "values": {"is_altermagnet": false, "largest_spin_moment_within_a_sphere_μB": 2.27}, "structure": {"cell": {"a": 2.691, "b": 26.559, "c": 2.698}, "sites": [["Co", "4i", 0, 0.138, 0], ["Rh", "2a", 0, 0, 0], ["Rh", "4j", 0, 0.4281, 0.5], ["Pt", "4j", 0, 0.2949, 0.5]], "relaxed_in": "r²SCAN", "starting_structure": "a calculated one from the Alexandria database"}, "ground_state": {"method": "r²SCAN", "program": "dft", "energy_above_hull_meV_per_atom": 73, "magnetic_order": "antiferromagnetic"}, "notes_on_the_results": {"notes": ["In the calculated order, spins are parallel out to 7.19 Å, and opposed in all of the Co–Co pairs at 7.33 Å and in none at 7.62 Å. The real crystal's pattern can be another.", "It isn't an altermagnet, since a translation takes one spin's atoms to the other's, which makes the two spins' bands the same at every k-point. None of the orders that were searched is one."]}}